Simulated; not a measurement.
{"formula": "Ti3InC", "space_group": "Pm-3m", "property": "phonon-limited electrical resistivity", "method": {"name": "Harmonic phonons and their coupling to the electrons by linear response in r²SCAN, without spin–orbit coupling, and then the Boltzmann equation, whose result our own script scales to the converged plasma energy", "program": "dft", "known_error": "In our tests it gave 0.35 to 1.6 times the measured resistivities of 37 compounds, and typically 0.85 times."}, "notes": ["The mesh of phonons stands for a supercell 13 Å wide. The electrons' smearing of 0.4 eV, with which the phonons were calculated, can hide a weak charge-density wave. For the sums over the Fermi surface, the phonons and their coupling were interpolated onto a much denser mesh.", "The wire is a square one along an edge of the cubic cell, whose walls scatter every electron diffusely. Wires in other directions may differ: in our two tests on cubic metals, they gave up to 7% more in NiAl, and about twice as much in ReO₃.", "Spin fluctuations are left out, and if they are strong here they would add to the resistivity.", "In our tests on 20 superconductors, λ in r²SCAN was typically 1.5 times the value inferred from experiment."], "caution": "Some of these results are doubtful; see the notes after them.", "structure": {"cell": {"a": 4.232}, "sites": [["Ti", "3c", 0, 0.5, 0.5], ["In", "1a", 0, 0, 0], ["C", "1b", 0.5, 0.5, 0.5]], "relaxed_in": "r²SCAN", "starting_structure": "a calculated one from the Materials Project"}, "values": {"resistivity_300K_microohm_cm": 43, "resistivity_rise_300K_percent_per_K": 0.39, "resistivity_77K_microohm_cm": 5.2, "resistivity_of_8nm_wire_along_best_of_three_axes_300K_microohm_cm": 66, "current_weighted_mean_free_path_300K_nm": 4.0, "drude_lifetime_300K_fs": 14, "electronic_thermal_conductivity_by_wiedemann_franz_300K_W_per_m_K": 17, "plasma_energy_eV": 2.9, "root_mean_square_fermi_speed_1e6_m_per_s": 0.28, "states_of_both_spins_at_fermi_level_per_eV_per_atom": 0.62, "electron_phonon_coupling_lambda": 0.29, "transport_electron_phonon_coupling": 0.33, "phonon_energy_below_which_half_of_the_transport_coupling_lies_meV": 24, "phonon_energy_below_which_half_of_the_resistivity_at_77K_lies_meV": 14}, "ground_state": {"method": "r²SCAN", "program": "dft", "energy_above_hull_meV_per_atom": 0, "magnetic_order": "none"}, "notes_on_the_results": {"notes": ["In μΩ cm, the resistivity is 1207 times the transport coupling, λ_tr, over the square of the plasma energy in eV, times 0.91 for how fully 300 K excites the phonons, and times 0.99 for the rest: the current favours the states that scatter least, and the bands change within kT of the Fermi level. The rise with temperature and the value at 77 K are by Ziman's formula, which at 77 K lay 10 to 80% above the full Boltzmann equation in our tests.", "The mean free path isn't scaled to the converged plasma energy, and its convergence with the mesh for the Fermi surface wasn't checked. With an eighth of the points on the mesh for the Fermi surface, the resistivity comes out 2% lower, and the wire's differs by 1%. The full mesh's density of states is within 3% of the converged one. The phonons' own mesh wasn't refined. The phonons were calculated directly at none of the wavevectors that would double the primitive cell, so an instability there could be missed."]}, "run_times": {"this_property": ["r²SCAN single point, 2 runs (5 atoms): 4 s (128 k-points) and 6 s (1,372 k-points) on 4 vCPUs (AMD EPYC).", "r²SCAN relaxation (5 atoms, 500 k-points, 3 steps): 7 s on 4 vCPUs (AMD EPYC).", "r²SCAN DFPT electron–phonon coupling with its ground state, Boltzmann resistivity and Eliashberg equations (5 atoms, 9×9×9 k-mesh, 3×3×3 q-mesh, 24×24×24 fine k- and q-mesh): 13 min on 16 vCPUs (AMD EPYC).", "Together these used 3.4 vCPU-hours."]}}